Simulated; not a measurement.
{"guest": "In", "face": "Ti₅Si₃(0001)", "about": "In in place of Si, from the face inwards. That bears on whether it gathers at the face of a growing film of Ti5Si3, or is buried in it. The face was cut from the crystal with a = 7.44, c = 5.10 Å, with Si and Ti outermost. In r²SCAN+rVV10 a thinner clean slab has a lower magnetic state, which isn't used.", "method": "Plane-wave PAW DFT in VASP 6.6.1, with its usual datasets at 450 eV. rev-vdW-DF2 made the structures, from the proposals of the learned potential PET-MAD. RPBE, BEEF-vdW and r²SCAN+rVV10 are single points on those, with all lengths scaled to each one's own lattice. The face is an ideal one, in a small cell with no other defect, and energies are electronic unless they say otherwise. The slab is Ti28Si18, 12.8 Å thick with its lowest 16 atoms held, in a cell of 0.48 nm² by 26.3 Å. Its k-mesh is 3×3 for structures and 5×5 for energies, which are extrapolated from a Gaussian smearing of 0.2 eV, and have a dipole correction. The slab's runs have no spin, and each state was tested for a magnet from one start in rev-vdW-DF2. Against rev-vdW-DF2's, lengths are +1.1% in RPBE, +0.2% in BEEF-vdW, +0.0% in r²SCAN+rVV10. The guest is counted from InH3 less 3/2 H2, in the gas, and the atom that it replaces from solid Si, which needn't be in equilibrium with this compound.", "search": "One Si atom was replaced in each of 3 of its planes. At each site, PET-MAD relaxed 32 starts up to 1.5 Å off the site, and DFT the lowest one or two that stayed within 2.4 Å of it and left the other atoms on theirs. Any structure in which whole planes of the film had slid was set aside, even if lower, since these values are for the unfaulted film. The guest may be lower between the atoms, on top of the face, or where a neighbour has filled the site, none of which is sought here, and nor is any barrier.", "known_errors": ["Our check against measurements, mostly quoted ones, had only lone atoms in pure metals, with no halogen and only two on a lattice site. It added the interstitials' zero-point energies. For the deepest H's energy against the enthalpy of solution in the bulk, in 14 cases (H), rev-vdW-DF2 was off by a mean 0.11 eV (24% of their mean size), and by 21% in the changes between them, which met our mark. The first figure is 42% in RPBE, 52% in BEEF-vdW and 23% in r²SCAN+rVV10. For the face's state against the deepest, beside the enthalpy of segregation, in 15 cases (C, S, Si and H), rev-vdW-DF2 was off by a mean 0.29 eV (23% of their mean size), and by 56% in the changes between them, which missed our mark. The first figure is 25% in RPBE, 25% in BEEF-vdW and 30% in r²SCAN+rVV10. Those on a lattice site were off by 0.70 eV (50%) and 0.75 eV (79%), against measurements that we had marked beforehand as weak.", "In random samples, the differences between a case's states and tops moved by a mean 0.01 eV (1% of their mean size) and at most 0.10 eV, in 174 cases, with two more k-points each way in rev-vdW-DF2. Lone atoms' formation energies then moved by a mean 0.01 eV (1% of their mean size) and at most 0.14 eV, in 171 cases. The Bader charges' grid wasn't tested.", "Our DFT code, a second code with its own datasets, differed on the energies between states and tops by a mean 0.02 eV (1% of their mean size) and at most 0.14 eV, in 122 cases, and in r²SCAN+rVV10 by a mean 0.02 eV (1% of their mean size) and at most 0.15 eV, in 122 cases. It didn't repeat the formation energies.", "On lattice sites, a larger slab moved those differences in rev-vdW-DF2 by a mean 0.11 eV (13% of their mean size) and at most 0.53 eV, in 18 cases, and the formation energies by a mean 0.09 eV (5% of their mean size) and at most 0.59 eV, in 20 cases.", "Between the atoms, a larger slab moved those differences in rev-vdW-DF2 by a mean 0.08 eV (4% of their mean size) and at most 0.37 eV, in 9 cases, and the formation energies by a mean 0.05 eV (4% of their mean size) and at most 0.20 eV, in 9 cases.", "With three times the starts, on the same potential, 1 of 119 states and 1 of 15 tops were new or over 0.05 eV lower."], "sites": [{"site_under_the_outermost_atoms_Å": 0.0, "the_guest_lies": "beside or over the vacancy, rather than in it", "formation_energy_eV": {"rev-vdW-DF2": -1.02, "RPBE": -0.56, "BEEF-vdW": -0.91, "r²SCAN+rVV10": -0.9, "range": "0.46 eV, 54% of their mean size", "signs": "agree"}, "energy_over_that_at_5.1_Å_eV": {"rev-vdW-DF2": -1.16, "RPBE": -1.17, "BEEF-vdW": -1.37, "r²SCAN+rVV10": -1.05, "range": "0.32 eV, 27% of their mean size", "signs": "agree"}, "in_rev-vdW-DF2": {"move_off_the_site_Å": 0.82, "height_over_the_clean_face's_outermost_atoms_Å": 0.8, "nearest_neighbours_Å": {"Ti": [2.85, 2.85, 2.85, 2.85, 3.04]}, "bader_charge_e": -0.65, "largest_move_of_a_film_atom_Å": 0.32, "it_and_its_neighbours_Å": "In 0.00 0.00 0.80; Ti 0.29 2.65 -0.18; Ti -2.45 1.07 -0.18; Ti 2.06 0.39 -1.13; Ti -1.37 -1.59 -1.13; Ti 1.42 -2.47 -0.28"}}, {"site_under_the_outermost_atoms_Å": 2.6, "the_guest_lies": "in the site", "formation_energy_eV": {"rev-vdW-DF2": 0.06, "RPBE": 0.54, "BEEF-vdW": 0.38, "r²SCAN+rVV10": 0.07, "range": "0.48 eV, 183% of their mean size", "signs": "agree"}, "energy_over_that_at_5.1_Å_eV": {"rev-vdW-DF2": -0.07, "RPBE": -0.07, "BEEF-vdW": -0.08, "r²SCAN+rVV10": -0.09, "range": "0.02 eV, of values near zero", "signs": "agree"}, "in_rev-vdW-DF2": {"move_off_the_site_Å": 0.05, "height_over_the_clean_face's_outermost_atoms_Å": -2.53, "nearest_neighbours_Å": {"Ti": [2.69, 2.69, 2.71, 2.71, 2.75, 2.76, 2.8, 2.8, 2.91], "Si": [2.99, 3.0]}, "bader_charge_e": -1.23, "largest_move_of_a_film_atom_Å": 0.19, "it_and_its_neighbours_Å": "In 0.00 0.00 -2.53; Ti -2.12 1.65 -2.54; Ti -2.12 -1.65 -2.54; Ti 0.78 2.23 -3.86; Ti 0.78 -2.23 -3.86; Ti -1.09 0.00 -0.01; Ti 2.76 0.00 -2.57; Ti 0.78 -2.23 -1.03; Ti 0.78 2.23 -1.03; Ti -1.14 0.00 -5.21; Si 1.56 0.00 -5.08; Si 1.59 0.00 0.01"}}, {"site_under_the_outermost_atoms_Å": 5.1, "the_guest_lies": "in the site", "formation_energy_eV": {"rev-vdW-DF2": 0.13, "RPBE": 0.61, "BEEF-vdW": 0.46, "r²SCAN+rVV10": 0.15, "range": "0.48 eV, 142% of their mean size", "signs": "agree"}, "in_rev-vdW-DF2": {"move_off_the_site_Å": 0.06, "height_over_the_clean_face's_outermost_atoms_Å": -5.07, "nearest_neighbours_Å": {"Ti": [2.66, 2.66, 2.72, 2.72, 2.72, 2.72, 2.78, 2.9, 2.91], "Si": [2.97, 3.02]}, "bader_charge_e": -1.24, "largest_move_of_a_film_atom_Å": 0.2, "it_and_its_neighbours_Å": "In 0.00 0.00 -5.07; Ti -2.48 0.96 -5.07; Ti 0.41 2.63 -5.07; Ti -1.52 -1.81 -6.41; Ti 2.33 0.41 -6.41; Ti -1.53 -1.83 -3.76; Ti 2.35 0.41 -3.76; Ti 1.39 -2.41 -5.09; Ti -0.56 0.96 -2.38; Ti -0.56 0.96 -7.75; Si 0.79 -1.38 -2.56; Si 0.80 -1.38 -7.64"}}], "doubts": ["Some of these results are doubtful; see the notes after them."], "notes_on_the_results": {"doubts": ["The state at 5.1 Å may be a magnet, as its test with spin gave no usable energy."]}, "run_times": ["rev-vdW-DF2 single points on a crystal at several volumes in VASP, 2 runs (2 to 16 atoms): 395 to 1,258 s each on 16 vCPUs (AMD EPYC, Intel Xeon).", "RPBE single points on a crystal at several volumes in VASP, 2 runs (2 to 16 atoms): 23 to 595 s each on 16 vCPUs (AMD EPYC).", "BEEF-vdW single points on a crystal at several volumes in VASP, 2 runs (2 to 16 atoms): 395 to 1,285 s each on 16 vCPUs (AMD EPYC, Intel Xeon).", "r²SCAN+rVV10 single points on a crystal at several volumes in VASP, 2 runs (2 to 16 atoms): 367 to 1,272 s each on 16 vCPUs (AMD EPYC, Intel Xeon).", "a search with the learned potential PET-MAD, 4 runs (46 atoms): 36 to 73 s each on 16 vCPUs (AMD EPYC).", "rev-vdW-DF2 relaxation of a slab in VASP, with the learned potential PET-MAD choosing the steps, 5 runs (46 atoms): 838 to 1,731 s each on 16 vCPUs (AMD EPYC, Intel Xeon).", "rev-vdW-DF2 single point on a slab in VASP, with Bader's charges by critic2, 4 runs (46 atoms): 1,152 to 3,333 s each on 16 vCPUs (AMD EPYC, Intel Xeon).", "RPBE, BEEF-vdW and r²SCAN+rVV10 single points on a slab in VASP, 4 runs (46 atoms): 3,816 to 20,570 s each on 16 vCPUs (AMD EPYC, Intel Xeon).", "rev-vdW-DF2 test for spin in VASP, 4 runs (46 atoms): 5,607 to 6,282 s each on 16 vCPUs (AMD EPYC, Intel Xeon).", "rev-vdW-DF2 relaxation of a molecule, and its single points in four functionals, in VASP, 2 runs (2 to 4 atoms): 132 to 344 s each on 16 vCPUs (AMD EPYC)."]}